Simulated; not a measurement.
{"formula": "SnSbBS4", "space_group": "P2_1", "property": "surface energy and band edges", "of": {"face": "(0 0 1)", "termination": "SbS, with BS at 0.36 Å beneath it as cut"}, "method": {"name": "r²SCAN+rVV10 on a slab, with HSE06 for the band edges that are marked so", "program": "dft", "known_error": "In our tests on ten faces, ionisation energies were on average 0.4 eV off in HSE06 and 0.8 in r²SCAN, and up to 1.1 and 1.7 too low (MgO), and seven faces' affinities 0.3 and 0.4 eV off on average, and up to 0.9 and 1.2; the surface energy is untested."}, "notes": ["Layers, chains or molecules can stay where the learned potential left them, with forces under the limit, so the outer atoms' moves are unsure.", "The cut breaks no bond between nearest neighbours.", "The slab is bare and stoichiometric. A learned potential (PET-OMat) chose its cut and starting positions, from which r²SCAN+rVV10 relaxed it, with its middle held. A reconstruction may have been missed.", "The values leave out spin–orbit coupling.", "The remaining notes are on the crystal's structure and ground state.", "The gap in r²SCAN+rVV10 is typically 20 to 30% too narrow, by our tests."], "values": {"surface_energy_J_per_m2": 0.18, "ionisation_energy_eV": 5.46, "electron_affinity_eV": 3.66, "ionisation_energy_hse06_eV": 5.67, "electron_affinity_hse06_eV": 3.46, "gap_at_face_eV": 1.8, "tensile_surface_stress_averaged_over_directions_N_per_m": 0.0, "outer_atoms_move_out_from_slab_middle_A": {"Sb": -0.01, "S": 0.02}}, "structure": {"cell": {"a": 5.976, "b": 6.22, "c": 9.264, "beta": 108.03}, "sites": [["Sn", "2a", 0.2311, 0, 0.4376], ["Sb", "2a", 0.1975, 0.9277, 0.8389], ["B", "2a", 0.3386, 0.4254, 0.8007], ["S", "2a", 0.0586, 0.4209, 0.8367], ["S", "2a", 0.0884, 0.411, 0.4205], ["S", "2a", 0.4872, 0.1786, 0.7814], ["S", "2a", 0.4945, 0.6712, 0.7931]], "relaxed_in": "r²SCAN+rVV10", "starting_structure": "a guess, made by putting other elements into another crystal's structure, and relaxing or resizing it with learned potentials", "slab": {"atoms": 42, "thickness_A": 26.4, "surface_cell": {"a": 6.22, "b": 5.98, "gamma": 90.0}}}, "ground_state": {"method": "r²SCAN+rVV10", "program": "dft", "energy_above_hull_meV_per_atom": 0, "magnetic_order": "none"}, "run_times": {"this_property": ["The learned potential PET-OMat, first guess at the structure, which DFT may not use (14 atoms): 14 s on 4 vCPUs (AMD EPYC).", "The learned potential PET-OMat, screening and relaxations of candidate slabs, 3 runs (at most 128 atoms): from 87 s (1 face) to 7.3 min (14 faces) on 16 vCPUs (AMD EPYC), summing to 10 min.", "r²SCAN+rVV10 relaxation in a fixed cell, 6 runs (cell with vacuum): from 17 s (28 atoms, 9 k-points, 6 steps) to 28 s (42 atoms, 6 k-points, 5 steps) on 16 vCPUs (AMD EPYC), summing to 2.3 min.", "r²SCAN+rVV10 single point, 6 runs (cell with vacuum): from 11 s (28 atoms, 16 k-points) to 24 s (42 atoms, 12 k-points) on 16 vCPUs (AMD EPYC), summing to 98 s.", "r²SCAN+rVV10 single point, 6 runs: from 17 s (14 atoms, 48 k-points) to 26 s (28 atoms, 4 k-points, cell with vacuum) on 4 vCPUs (AMD EPYC), summing to 2.1 min.", "r²SCAN+rVV10 single point with band energies, 3 runs (42 atoms, cell with vacuum): from 38 s (12 k-points, bands at 14 k-points) to 52 s (16 k-points, bands at 22 k-points) on 16 vCPUs (AMD EPYC), summing to 2.2 min.", "r²SCAN+rVV10 single point with band energies, 2 runs (14 atoms, bands at 1 k-point): 13 s (30 k-points) and 13 s (24 k-points) on 4 vCPUs (AMD EPYC).", "HSE06 single point with band energies (14 atoms, 30 k-points, bands at 6 k-points): 26 s on 16 vCPUs (AMD EPYC).", "HSE06 single point, 3 runs (28 atoms, cell with vacuum): from 30 s (4 k-points) to 40 s (6 k-points) on 16 vCPUs (AMD EPYC), summing to 1.8 min.", "Together these used 5.2 vCPU-hours.", "These runs were for 3 cuts of its faces together."]}}